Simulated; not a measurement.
{"formula": "TmIn3", "space_group": "Pm-3m", "property": "relaxed structure and ground state", "method": {"name": "r²SCAN+rVV10", "program": "our DFT code", "in_general": "The crystal is relaxed with density functional theory in our DFT code, a plane-wave PAW code, using r²SCAN+rVV10, with spin. That is r²SCAN, a meta-GGA functional, with the nonlocal rVV10 term for dispersion forces. DFT starts from a learned potential's guess (PET-MAD or PET-OMat) where that lies near the starting structure, and from the starting structure too where the guess goes far. A few collinear magnetic orders are tried wherever a moment survives, and the relaxation keeps the starting symmetry unless such an order lowers it. All this is at 0 K, for perfectly ordered crystals, without zero-point energy, spin–orbit coupling or a Hubbard U.", "caveats": ["Holding 4f in the core leaves false steps in formation energy. Beyond La's own error against measurement, our sesquioxides in plain r²SCAN are bound too weakly by 0.4 eV for each Pr, 0.25 for Nd and 0.1 for Sm, and too strongly by up to 0.1 for Tb to Er and 0.2 for Tm.", "The steps are smaller in alloys. The energy above competing phases mostly cancels these steps. A frozen 4f shell overstates the lanthanides' contraction. In our r²SCAN tests against measured cells, insulators' volumes were typically 2% too large with Pr or Nd and 1 to 2% too small with Dy to Tm, against 0.5% too large with Y, La or Lu.", "Our PAW files hold the 4f electrons of Tm in the core, as those of a trivalent ion, so its 4f moments and levels are left out unless a method treats that shell by name."]}, "notes": ["Tm is calculated as trivalent, with its 4f electrons held in the core, so their moment and levels are left out. Its PAW file is pslibrary's, regenerated by Quantum ESPRESSO 7.5's atomic code with an added f projector that was set by agreement with VASP.", "Holding 4f in the core leaves false steps in formation energy. Beyond La's own error against measurement, our sesquioxides in plain r²SCAN are bound too weakly by 0.4 eV for each Pr, 0.25 for Nd and 0.1 for Sm, and too strongly by up to 0.1 for Tb to Er and 0.2 for Tm. Gd's and Lu's, with 4f in the valence, are 0.15 and 0.2 too weak on that scale. The steps are smaller in alloys. The energy above competing phases mostly cancels these steps. A frozen 4f shell overstates the lanthanides' contraction. In our r²SCAN tests against measured cells, insulators' volumes were typically 2% too large with Pr or Nd and 1 to 2% too small with Dy to Tm, against 0.5% too large with Y, La or Lu."], "structure": {"cell": {"a": 4.546}, "sites": [["Tm", "1a", 0, 0, 0], ["In", "3c", 0, 0.5, 0.5]], "relaxed_in": "r²SCAN+rVV10", "starting_structure": "a measured one from the Crystallography Open Database", "before_relaxation": {"space_group": "Pm-3m", "cell": {"a": 4.549}, "sites": [["Tm", "1a", 0, 0, 0], ["In", "3c", 0, 0.5, 0.5]]}}, "values": {"volume_Å3_per_atom": 23.49, "density_g_per_cm3": 9.07, "band_gap_eV": 0.0, "magnetic_order_without_4f_moments": "none"}, "measured": ["Measured at an unlisted temperature: a = 4.549 Å (Yatsenko et al., Journal of the Less-Common Metals 90, 95, 1983; COD 1539395). The relaxed volume is 0.2% smaller."], "notes_on_the_results": {"notes": ["Relaxed TmIn₃: space group Pm-3m, 4 atoms in the primitive cell, 23.49 Å³ per atom, 9.07 g/cm³", "Neighbours: Tm has 12 In at 3.21 Å [cuboctahedron]. In has 4 Tm at 3.21 Å and 8 In at 3.21 Å [cuboctahedron].", "Formation energy: −0.501 eV per atom, from hcp Tm (space group P6_3/mmc) and fcc In (space group Fm-3m).", "Magnetism: no moments. No lower state came from starting with parallel or opposed spins. Tm's 4f moment is left out, since its 4f electrons are held in the core.", "Band gap (r²SCAN+rVV10): none, so it is a metal. The density of states at the Fermi level, averaged over about 0.1 eV, is 0.47 per eV per atom."]}, "run_times": {"this_calculation": ["Our DFT code, r²SCAN+rVV10 single point, 8 runs: from 4 s (4 atoms, 5×5×5 k-mesh, spin-polarised) to 12 s (8 atoms, 250 k-points, spin-polarised, light settings) on 4 vCPUs (Intel Xeon), summing to 60 s.", "Our DFT code, r²SCAN+rVV10 relaxation (4 atoms, 500 k-points, 5 steps): 8 s on 4 vCPUs (Intel Xeon).", "Our DFT code, r²SCAN+rVV10 relaxation (4 atoms, 2,916 k-points, 4 steps): 5 s on 16 vCPUs (AMD EPYC).", "Our DFT code, r²SCAN+rVV10 single point with band energies (4 atoms, 500 k-points, bands at 91 k-points): 6 s on 4 vCPUs (Intel Xeon).", "Together these used 6.3 vCPU-minutes."]}}